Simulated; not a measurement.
{"material": "amorphous SiO₂/largely crystalline HfO₂ with an oxide layer of 75% Ta and 25% Pr", "family": "dipole layers between amorphous silica and largely crystalline hafnia", "design": {"dopant": "Pr", "codopant": "Ta", "share": 75}, "added_cations_1e14_per_cm2": {"Pr": 1.81, "Ta": 5.44}, "method": "Learned potentials made this structure. NEP89 quenched the two films, and PET-MAD relaxed them, and then, with every mass set to 25 u, melted the middle of the stack at 5000 K, held it at 3200 K for 4.5 ps, cooled it to 1400 K in 9 ps and then to 100 K, and relaxed it. r²SCAN in our DFT code at 500 eV (PAW, Γ point, dipole correction) then relaxed it for up to 12 steps, towards 0.12 eV/Å. Atoms tagged 0 stayed where the potentials put them, and those tagged 2 moved as one body. The undoped stacks' and crystalline oxides' values were calculated beforehand in our DFT code, with the same PAW files. A threshold shift is the vacuum step of a blank, which is the same stack with a layer of HfO₂, less this stack's. The learned potential is poor for open 4f shells, so it melted La in place of Pr, and only the DFT relaxation tells the two apart. There Pr is trivalent, with its 4f electrons held in the core, so their levels are left out of the gap.", "check_against_measurements": "This method missed its check: for six elements, differences between mean shifts were 0.32 V off, where 0.25 was allowed and predicting no change gives 0.44. That supports a large change's direction, and not its size. The other quantities are unchecked. No measured shift was compared for Pr.", "limits": "There is no silicon channel, gate metal or fixed charge, and the layer was put at the interface by hand. The potentials have no explicit long-range electrostatics. PET-MAD's energies favour large dipoles more than r²SCAN's do, so it probably exaggerates differences between layers. The slab's free faces can set its gap. The melt's height is fixed by an assumed volume for each oxide, which the added thickness mostly repeats.", "note": "This is one small glass. Its step scatters from glass to glass by 0.6 to 1.2 V, depending on the layer, so only the mean of many is a prediction. A state's shares are as our DFT code divides it among the atoms, and another division would give other shares.", "caution": "Some of these results are doubtful; see the notes after them.", "zero_of_the_shifts": "The blank only adds HfO₂ to HfO₂, which should shift nothing, yet its vacuum step lies 0.26 ± 0.05 V from that of the stack with no layer, for an unknown cause. So the zero of these shifts is unsure by about that much, and those from the blank were mostly more negative than the measured ones. This layer's mean shift is negative from the blank and positive from the stack with no layer, so the calculation doesn't show which way it moves a threshold.", "threshold_shift_of_all_cells_V": {"mean": -0.26, "standard_error": 0.074, "cells": 127, "mean_from_the_stack_with_no_layer": 0.009}, "r2SCAN": {"vacuum_step_hafnia_less_silica_eV": -1.704, "slab_gap_eV": 4.038, "highest_filled_state_shares": {"O": 0.94, "Si": 0.01, "Hf": 0.03, "Ta": 0.0, "Pr": 0.01}, "lowest_empty_state_shares": {"O": 0.37, "Si": 0.01, "Hf": 0.1, "Ta": 0.52, "Pr": 0.01}, "threshold_shift_V": 0.096, "largest_force_left_eV_per_angstrom": 0.046, "dopants": {"Pr": {"effective_coordination_number": 5.82, "oxygen_bond_angstrom": 2.434, "share_of_its_oxygens_on_Si": 0.2, "share_of_its_oxygens_on_Hf": 0.5}, "Ta": {"effective_coordination_number": 5.03, "oxygen_bond_angstrom": 1.934, "share_of_its_oxygens_on_Si": 0.31, "share_of_its_oxygens_on_Hf": 0.5}}, "Si_O_Si_bridges": 43, "oxygens_on_one_Si": 10, "O_O_bonds": 0}, "structure_from_the_learned_potentials": {"cell_angstrom": [10.5, 10.5, 29.0], "elements": "O O O Si O Si O Si O O O Si Si O Si O Si O O Si O O O Si Si O O O Si Si O Si O Si O Si O Si O Si O O Si O Si O O O O Si O O O O O O O O O O Si O Si O Si O O O O O Si O Hf Hf O Hf O O O O O O Hf O Hf Hf O Hf O Hf O O O O O Hf Hf Hf O O Hf O Hf O O O O Hf Hf O O O Hf O O O Hf O O Hf O O O Hf O O O O O O Hf O Hf O O O Hf O O Hf O O Hf O Ta Ta O O O O O O O O O Ta O O Ta Ta O O Pr O O O O Pr Ta O", "tags": "11101001101000111110100100000011100101010110010010110101001111001000111022211212212212111122111211121212112121212212112221222121211121221212122111111111111111111111111111", "positions_angstrom": [[2.981, 5.633, 9.811], [3.328, 1.993, 11.856], [4.398, 0.821, 9.667], [3.048, 6.274, 8.289], [5.598, 5.817, 9.724], [3.704, 4.766, 5.824], [3.866, 1.414, 7.334], [4.221, 2.009, 13.206], [0.48, 8.942, 11.933], [5.513, 8.206, 5.209], [8.863, 4.621, 12.307], [8.765, 9.824, 6.142], [5.03, 0.634, 8.151], [2.208, 0.648, 5.385], [1.637, 10.08, 11.873], [5.116, 0.68, 13.157], [5.642, 7.177, 8.847], [9.699, 6.923, 11.089], [8.356, 1.697, 9.726], [8.962, 6.721, 6.333], [5.254, 3.246, 13.342], [8.94, 5.704, 7.612], [10.147, 10.12, 5.297], [4.383, 5.064, 10.483], [7.987, 1.631, 8.128], [7.657, 6.452, 5.362], [0.04, 3.918, 8.77], [5.44, 9.821, 7.259], [5.764, 9.775, 5.652], [8.961, 4.293, 8.409], [3.334, 2.091, 14.556], [4.564, 9.659, 13.009], [0.274, 1.316, 8.7], [3.611, 1.467, 5.734], [2.461, 5.691, 5.221], [4.997, 4.876, 13.53], [8.666, 0.412, 7.331], [6.91, 8.285, 11.322], [1.766, 6.825, 7.468], [0.694, 10.273, 8.928], [6.324, 6.992, 7.406], [8.159, 4.342, 9.806], [3.669, 2.179, 10.267], [6.371, 1.542, 8.201], [6.106, 6.777, 5.801], [8.309, 9.132, 11.352], [8.414, 3.063, 7.479], [5.112, 5.533, 5.398], [1.689, 10.45, 10.264], [1.471, 6.856, 5.858], [6.398, 8.268, 9.768], [10.136, 9.146, 9.454], [4.819, 0.511, 5.057], [4.638, 3.48, 10.215], [8.879, 8.308, 6.738], [7.282, 6.823, 11.913], [3.632, 4.993, 7.444], [3.628, 3.132, 5.411], [3.129, 9.582, 12.236], [0.072, 2.621, 11.039], [9.775, 8.542, 10.922], [4.303, 9.154, 14.498], [1.202, 9.896, 5.804], [1.726, 8.403, 5.324], [8.755, 6.207, 12.233], [1.096, 9.805, 7.408], [4.09, 7.516, 8.487], [7.354, 10.024, 5.325], [7.856, 2.197, 12.546], [2.312, 2.666, 9.547], [0.707, 2.648, 9.524], [10.402, 6.494, 5.591], [4.108, 9.279, 23.509], [9.365, 9.274, 23.521], [5.255, 0.526, 23.943], [3.115, 9.252, 19.758], [1.779, 3.984, 20.29], [0.328, 2.274, 22.124], [9.367, 0.346, 19.893], [5.58, 5.778, 22.124], [5.251, 4.029, 23.938], [3.939, 7.477, 19.699], [4.104, 5.776, 23.508], [8.111, 2.274, 21.938], [5.601, 0.621, 18.293], [1.446, 0.526, 22.406], [7.318, 4.065, 20.208], [0.547, 7.355, 18.397], [1.653, 0.601, 20.303], [8.17, 5.966, 19.79], [0.331, 9.276, 22.126], [8.106, 5.778, 21.937], [1.461, 9.262, 18.513], [9.778, 5.31, 18.808], [4.026, 5.191, 17.815], [1.44, 7.525, 22.402], [5.77, 4.16, 18.265], [2.997, 2.342, 19.844], [6.969, 7.594, 20.359], [2.814, 0.531, 23.882], [0.379, 0.582, 18.618], [0.008, 7.52, 23.936], [3.016, 5.649, 19.701], [5.25, 7.526, 23.939], [6.886, 5.839, 18.286], [7.221, 9.739, 18.034], [8.069, 0.526, 23.899], [3.403, 8.931, 16.202], [4.105, 2.276, 23.511], [4.348, 3.874, 19.863], [2.854, 5.772, 21.919], [4.383, 7.13, 16.204], [1.442, 4.024, 22.404], [2.859, 9.287, 21.921], [6.726, 2.316, 18.446], [5.586, 9.279, 22.129], [8.155, 2.161, 19.828], [6.838, 0.525, 20.247], [2.811, 4.027, 23.877], [9.362, 2.272, 23.521], [0.326, 5.773, 22.121], [7.58, 8.613, 15.428], [8.065, 7.527, 23.894], [6.696, 4.027, 22.42], [0.008, 4.023, 23.938], [9.312, 7.829, 19.337], [2.858, 2.274, 21.92], [9.0, 0.651, 14.758], [2.812, 7.528, 23.871], [9.76, 7.048, 16.649], [8.015, 9.254, 19.859], [1.644, 5.673, 18.022], [9.36, 5.772, 23.52], [4.209, 0.592, 19.824], [8.065, 4.025, 23.894], [8.114, 9.284, 21.938], [0.04, 3.997, 17.433], [0.012, 0.523, 23.941], [1.487, 7.269, 20.216], [6.7, 0.527, 22.423], [9.172, 4.259, 16.108], [5.585, 2.276, 22.13], [6.695, 7.527, 22.421], [1.387, 5.868, 14.858], [2.998, 5.815, 16.241], [8.694, 2.983, 11.148], [1.733, 2.063, 18.186], [9.685, 2.476, 18.524], [4.421, 5.373, 12.081], [6.453, 5.352, 13.998], [3.88, 5.085, 14.684], [6.604, 0.893, 16.165], [4.201, 2.045, 17.491], [2.156, 0.154, 16.01], [1.122, 0.59, 13.109], [2.656, 2.131, 16.322], [5.71, 8.868, 12.212], [9.256, 6.735, 13.746], [0.398, 0.408, 14.873], [0.108, 7.164, 15.012], [4.262, 9.598, 17.835], [9.845, 10.276, 17.009], [7.148, 6.319, 15.953], [0.621, 2.058, 15.795], [2.107, 3.919, 16.405], [6.244, 4.088, 16.368], [1.896, 7.599, 16.5], [7.538, 2.944, 14.762], [8.015, 10.166, 16.217], [0.476, 8.978, 14.708]]}, "structure_after_r2SCAN": {"cell_angstrom": [10.5, 10.5, 29.0], "elements": "O O O Si O Si O Si O O O Si Si O Si O Si O O Si O O O Si Si O O O Si Si O Si O Si O Si O Si O Si O O Si O Si O O O O Si O O O O O O O O O O Si O Si O Si O O O O O Si O Hf Hf O Hf O O O O O O Hf O Hf Hf O Hf O Hf O O O O O Hf Hf Hf O O Hf O Hf O O O O Hf Hf O O O Hf O O O Hf O O Hf O O O Hf O O O O O O Hf O Hf O O O Hf O O Hf O O Hf O Ta Ta O O O O O O O O O Ta O O Ta Ta O O Pr O O O O Pr Ta O", "tags": "11101001101000111110100100000011100101010110010010110101001111001000111022211212212212111122111211121212112121212212112221222121211121221212122111111111111111111111111111", "positions_angstrom": [[2.991, 5.61, 9.805], [3.28, 1.923, 11.766], [4.385, 0.762, 9.651], [3.048, 6.274, 8.289], [5.597, 5.769, 9.664], [3.704, 4.766, 5.824], [3.866, 1.414, 7.334], [4.262, 1.784, 13.034], [0.478, 8.794, 11.788], [5.513, 8.206, 5.209], [9.088, 4.542, 12.166], [8.765, 9.824, 6.142], [5.03, 0.634, 8.151], [2.208, 0.648, 5.385], [1.63, 9.932, 11.748], [5.143, 0.459, 12.846], [5.634, 7.154, 8.835], [9.689, 6.851, 10.818], [8.399, 1.636, 9.699], [8.962, 6.721, 6.333], [5.334, 2.976, 13.18], [8.94, 5.704, 7.612], [10.147, 10.12, 5.297], [4.399, 4.994, 10.42], [7.987, 1.631, 8.128], [7.657, 6.452, 5.362], [0.04, 3.918, 8.77], [5.44, 9.821, 7.259], [5.764, 9.775, 5.652], [8.961, 4.293, 8.409], [3.437, 1.743, 14.425], [4.521, 9.46, 12.855], [0.281, 1.336, 8.605], [3.611, 1.467, 5.734], [2.461, 5.691, 5.221], [5.128, 4.607, 13.395], [8.666, 0.412, 7.331], [6.915, 8.119, 11.306], [1.766, 6.825, 7.468], [0.638, 10.29, 8.881], [6.324, 6.992, 7.406], [8.14, 4.288, 9.792], [3.66, 2.138, 10.191], [6.371, 1.542, 8.201], [6.106, 6.777, 5.801], [8.292, 9.001, 11.386], [8.414, 3.063, 7.479], [5.112, 5.533, 5.398], [1.656, 10.414, 10.183], [1.471, 6.856, 5.858], [6.405, 8.224, 9.76], [10.024, 9.215, 9.39], [4.819, 0.511, 5.057], [4.65, 3.416, 10.125], [8.879, 8.308, 6.738], [7.335, 6.63, 11.779], [3.632, 4.993, 7.444], [3.628, 3.132, 5.411], [3.119, 9.379, 12.032], [0.149, 2.512, 10.983], [9.733, 8.479, 10.803], [4.15, 9.137, 14.372], [1.202, 9.896, 5.804], [1.726, 8.403, 5.324], [8.85, 6.101, 12.019], [1.096, 9.805, 7.408], [4.09, 7.516, 8.487], [7.354, 10.024, 5.325], [7.933, 2.101, 12.449], [2.334, 2.653, 9.445], [0.736, 2.63, 9.461], [10.402, 6.494, 5.591], [4.112, 8.914, 23.218], [9.369, 8.909, 23.23], [5.259, 0.161, 23.652], [3.082, 8.896, 19.48], [1.777, 3.634, 20.022], [0.333, 1.909, 21.834], [9.367, -0.024, 19.55], [5.585, 5.412, 21.833], [5.255, 3.663, 23.647], [3.93, 7.135, 19.419], [4.108, 5.41, 23.217], [8.115, 1.909, 21.647], [5.574, 0.257, 18.079], [1.45, 0.161, 22.116], [7.322, 3.707, 19.913], [0.538, 6.957, 18.129], [1.641, 0.261, 19.989], [8.183, 5.618, 19.514], [0.336, 8.91, 21.835], [8.11, 5.412, 21.646], [1.432, 8.911, 18.23], [9.796, 4.988, 18.507], [4.066, 4.894, 17.545], [1.445, 7.159, 22.112], [5.782, 3.84, 18.01], [3.004, 2.007, 19.553], [6.973, 7.23, 20.077], [2.819, 0.165, 23.591], [0.392, 0.245, 18.306], [0.012, 7.155, 23.645], [3.03, 5.297, 19.431], [5.255, 7.161, 23.649], [6.926, 5.503, 18.007], [7.185, 9.374, 17.769], [8.073, 0.161, 23.609], [3.236, 8.669, 15.999], [4.11, 1.91, 23.22], [4.339, 3.554, 19.609], [2.858, 5.407, 21.628], [4.264, 6.935, 15.905], [1.446, 3.659, 22.113], [2.864, 8.921, 21.63], [6.695, 1.95, 18.182], [5.59, 8.914, 21.838], [8.141, 1.795, 19.532], [6.834, 0.153, 19.968], [2.816, 3.662, 23.586], [9.367, 1.906, 23.23], [0.33, 5.408, 21.83], [7.521, 8.199, 15.196], [8.07, 7.161, 23.603], [6.7, 3.661, 22.129], [0.012, 3.658, 23.648], [9.288, 7.467, 19.022], [2.863, 1.908, 21.629], [8.931, 0.271, 14.491], [2.816, 7.163, 23.581], [9.811, 6.708, 16.322], [8.019, 8.887, 19.573], [1.665, 5.287, 17.789], [9.364, 5.407, 23.229], [4.207, 0.235, 19.609], [8.069, 3.66, 23.603], [8.119, 8.918, 21.647], [0.062, 3.626, 17.164], [0.016, 0.158, 23.65], [1.483, 6.94, 19.946], [6.705, 0.162, 22.132], [9.149, 3.935, 15.862], [5.589, 1.911, 21.839], [6.7, 7.162, 22.13], [1.554, 5.669, 14.476], [3.026, 5.522, 15.987], [8.785, 2.923, 11.092], [1.646, 1.862, 17.954], [9.63, 2.126, 18.214], [4.496, 5.221, 12.027], [6.611, 5.023, 13.812], [4.018, 4.727, 14.568], [6.558, 0.525, 15.899], [4.137, 1.758, 17.368], [2.028, -0.034, 15.987], [1.124, 0.417, 12.994], [2.648, 1.86, 16.126], [5.68, 8.54, 12.245], [9.388, 6.67, 13.492], [0.323, 0.149, 14.715], [0.282, 6.95, 14.746], [4.196, 9.286, 17.587], [9.807, 9.942, 16.685], [7.496, 5.854, 15.732], [0.538, 1.819, 15.571], [2.047, 3.633, 16.086], [6.239, 3.738, 16.144], [1.818, 7.235, 16.339], [7.495, 2.496, 14.657], [7.944, 9.759, 15.953], [0.776, 8.748, 14.518]]}, "notes_on_the_results": {"known_limit": "Where our DFT code holds a lanthanide's 4f shell in the core, it uses pslibrary's PAW files with an added f projector. That projector was set by agreement with VASP, so a repeat in VASP isn't wholly independent. "}, "run_times": ["melt and quench of 2 cells with the learned potential PET-MAD, 64 runs (170 atoms): 3,091 to 5,997 s each on 4 vCPUs (AMD EPYC, Intel Xeon).", "r²SCAN relaxation in our DFT code, 128 runs (170 atoms): 136 to 836 s each on 16 vCPUs (AMD EPYC, Intel Xeon).", "HSE06 single point in our DFT code, 4 runs (170 atoms): 491 to 578 s each on 16 vCPUs (AMD EPYC)."]}